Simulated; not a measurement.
{"formula": "Cu2HgSiSe2S2", "space_group": "Fmm2", "property": "point defect", "of": {"defect": "S vacancy"}, "method": {"name": "r²SCAN supercell at one k-point, searched from several starting structures in PBEsol, corrected for its size, and set against HSE06's band edges", "program": "VASP 6.6.1, with our DFT code for the band edges and the permittivity, and pydefect 0.10.1 for the correction", "known_error": "Seven anion vacancies' levels were 0.6 eV from measured ones on average; formation energies were 0.5 eV off for Schottky and Frenkel pairs, nearly all in halides, and a like calculation of neutral oxygen vacancies was 0.8 eV off."}, "notes": ["Charges from +2 to −2 were calculated, in a supercell of 48 atoms whose images lie 10.3 Å apart. There, at one mean-value k-point, away from Γ, VASP relaxed 14 defect structures with PBEsol, and then, with r²SCAN, the best at each charge that the defect held. A relaxation stops, often at its first step in the second functional, once it is predicted to gain under 4 meV more in the first or 8 meV in the second, and that gain is counted. One that runs out of steps may have up to 50 meV left. The size correction (after Kumagai and Oba) uses a static permittivity of 10.9 to 17.2 by axis, from our DFT code's perturbation theory with r²SCAN. That functional gives this crystal a direct gap of only 0.53 eV, so the permittivity is a rough one, from a coarse k-mesh that avoids the points of high symmetry.", "The remaining notes are on the crystal's structure and ground state.", "r²SCAN puts Cu's and Ag's filled d levels too high, so such a compound's gap is typically 0.6 to 1.1 eV too narrow, and can close."], "caution": "Some of these results are doubtful; see the notes after them.", "structure": {"cell": {"a": 7.92, "b": 7.962, "c": 10.574}, "sites": [["Cu", "8b", 0.25, 0.25, 0], ["Hg", "4a", 0, 0, 0.2376], ["Si", "4a", 0, 0, 0.7272], ["Se", "8c", 0, 0.2195, 0.8681], ["S", "8d", 0.2167, 0, 0.6043]], "relaxed_in": "r²SCAN", "starting_structure": "a calculated one from the Open Quantum Materials Database"}, "values": {"host_band_gap_eV": 1.32, "stable_charges": [2, 0], "transition_levels": [{"charges": "+2/0", "above_valence_band_eV": 0.17, "below_conduction_band_eV": 1.15}], "formation_energy_with_fermi_level_at_valence_band_top_eV": {"+2": 0.75, "+1": 1.84, "0": 1.08, "-1": 2.45, "-2": 4.0}, "formation_energy_with_fermi_level_in_mid_gap_eV": 1.08, "growth_for_these_energies": {"favours_the_defect": "most", "chemical_potentials_from_elements_at_0_K_eV": {"S": -0.88}, "in_equilibrium_with": ["the phases into which the crystal would decompose, in its place", "elemental Hg", "solid HgSe from the Materials Project", "solid Cu₅Si₂S₇ (structure by analogy)", "solid Hg₂SiSe₄ (structure by analogy)", "solid Cu₂HgSiSe₄ from the Materials Project"]}}, "ground_state": {"method": "r²SCAN", "program": "our DFT code", "energy_above_hull_meV_per_atom": 23, "magnetic_order": "none"}, "notes_on_the_results": {"notes": ["Aligned by the mean electrostatic potential, HSE06's valence-band top lies 0.66 eV below r²SCAN's, and its conduction-band bottom 0.12 eV above r²SCAN's, whose gap is 0.54 eV with the supercell's settings. These values leave out spin–orbit coupling, which hardly changes the ground state's gap. Unless it is said below, a deep level stays put while those edges move, so its depth changes by that edge's shift.", "The level (+2/0) takes more than one electron at once (negative U), and there the charge +1 lies 0.92 eV higher. No negative state was found to be stable in the gap (though the crossing (0/−1) lies only 0.05 eV inside the conduction band).", "At a charge of +2, its nearest Si (at first 2.15 Å away) moves about 0.65 Å outwards, and its 2 nearest Cu (at first 2.29 Å away) move about 0.75 Å outwards. At a charge of 0, one Hg atom nearby moves 2.2 Å, into the empty site, and then has 1 Si at 2.62 Å and 2 Cu at 2.82 to 2.89 Å.", "At a charge of −2 it or the atoms near it can rearrange, but the best such structure that was found misses being stable by 0.29 eV where it comes nearest: one Hg atom nearby moves 1.5 Å towards the site, and then has 2 Cu at 2.74 to 2.77 Å, 1 Si at 3.15 Å, 1 Se at 3.23 Å and 1 S at 3.26 Å.", "These energies put the crystal 23 meV per atom above its competing phases of other formulas, which is within the functional's error, so it is taken as level with them, which narrows the chemical potentials' range or fixes them.", "That near the valence-band top, and at so high a charge, (+2/0) may not lie in the gap at all, given the error of the correction for the cell's size. Not every starting structure settled in the search for a distortion that traps an electron at a charge of +2, so a lower state at a charge of +1 may have been missed.", "The level (+2/0) lies inside r²SCAN's own valence band, and would leave the gap if it moved with that edge to HSE06's. At a charge of 0 it has in effect become Hg on S's site beside a vacancy of Hg. No barrier to that change was calculated, so a plain vacancy may persist, with other levels. Only the nearest neighbours are listed, so longer bonds may be left out."]}, "run_times": {"this_property": ["Our DFT code, r²SCAN single point (8 atoms, 4×4×4 k-mesh): 5 s on 4 vCPUs (AMD EPYC).", "Our DFT code, HSE06 single point with band energies (8 atoms, 5×5×5 k-mesh, bands at 2 k-points): 83 s on 16 vCPUs (AMD EPYC).", "Our DFT code, r²SCAN single point with band energies (8 atoms, 5×5×5 k-mesh, bands at 4 k-points): 11 s on 4 vCPUs (AMD EPYC).", "Our DFT code, r²SCAN DFPT permittivity and Born charges with their ground state (8 atoms, 4×4×4 k-mesh): 7.1 min on 4 vCPUs (AMD EPYC).", "Our DFT code, r²SCAN DFPT Γ-point phonons with their ground state (8 atoms, 4×4×4 k-mesh): 27 s on 16 vCPUs (AMD EPYC).", "pydefect, finite-size charge corrections, 15 runs: 2 to 3 s each on 4 vCPUs (AMD EPYC), summing to 40 s.", "Its runs, timed or not, include those on the perfect crystal, and any on an element, but not those behind its hull of competing phases."]}}